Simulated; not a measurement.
{"material": "amorphous Ta₆₇Zr₃₃ oxide", "family": "amorphous high-κ oxides", "design": {"base": "Ta", "second": "Zr", "second_percent": 33, "third": null, "third_percent": 0, "fourth": null, "fourth_percent": 0, "nitrogen": 0}, "nominal_atomic_percent": {"O": 70.01, "Ta": 20.09, "Zr": 9.9}, "method": "One cell of this glass, which learned potentials quenched from the melt and DFT then relaxed. One cell's values scatter about the glass's. Springs kept the hot anions from pairing. So fast a quench leaves more disorder than a real glass has, and the composition may really crystallise or unmix. VASP then calculated the cells in r²SCAN+rVV10 at one k-point, without spin. A cell counts as relaxed if no force is over 0.15 eV/Å. A learned potential proposes how the ions follow a strain or a field, and directions in which it slides are pinned. That can leave one cell's modulus a fifth too high. The moduli are Voigt's averages, an upper bound. Neighbours are counted within 1.32 times the cation's usual distance to its three nearest anions, and their means are over the cations. The mean bond length averages each kind of bond's median. The formation energy is from the elements' crystals and molecules, whose runs had their own cutoff and k-meshes, with no correction. The electrons' responses are plain r²SCAN's. The spectrum is of independent electrons on a finer mesh, with the empty bands raised by HSE06's shift. Tauc's line is fitted where α is 30,000 to 200,000 per cm, and no gap is given where it ends well below the cells' lowest transitions. The index is at 633 nm, from ε∞ in a finite field, with that spectrum's dispersion.", "check_against_measurements": {"summary": "Against measurements on dense films and bulk glasses of oxides and oxynitrides, this method's mean error, and its root-mean-square error in a change, were: density 1% low and 5% (45 cases); Young's modulus 18% low and 21% (29 cases); index 1% high and 3% (34 cases); dielectric constant κ 3% low and 37% (76 cases); Tauc gap 13% low and 23% (31 cases, and 1 with no value). Over amorphous materials of all sorts, they were 1% high and 2% for 50 bond lengths, and 1% high and 13% for 53 coordination numbers. No formation energy or thermal conductivity was compared.", "properties": {"density": {"bar": "met", "least_change_taken_as_resolved": "12%"}, "Young's modulus": {"bar": "missed, with an error in a change of 21% (23% among films), against a bar of 11% and 64% for predicting no change", "least_change_taken_as_resolved": "26%"}, "refractive index": {"bar": "missed, with an error in a change of 4.1% among films, against a bar of 3.5% and 19% for predicting no change", "least_change_taken_as_resolved": "7%"}, "dielectric constant κ": {"bar": "missed, with an error in a change of 37% (45% among films), against a bar of 15% and 90% for predicting no change", "least_change_taken_as_resolved": "57%"}, "Tauc gap": {"bar": "missed, with an error in a change of 23%, against a bar of 9% and 39% for predicting no change", "least_change_taken_as_resolved": "26%"}, "mean bond length": {"bar": "missed, with an error in a change of 2.7% among films, against a bar of 2% and 22% for predicting no change", "least_change_taken_as_resolved": "4%"}, "mean coordination number": {"bar": "missed, with an error in a change of 13% (15% among films), against a bar of 10% and 69% for predicting no change", "least_change_taken_as_resolved": "17%"}}}, "known_limit": "In the comparison with measurements, five of nine films with much La or Zr had a calculated κ of 1.6 to 1.8 times the measured one, though two of LaLuO₃ had a third too little. So a rise in κ that comes from adding either may not be real.", "atoms_in_the_cell": {"O": 70, "Ta": 20, "Zr": 10}, "density_g_per_cm3": 7.092, "youngs_modulus_gpa": 89.071, "mean_coordination": 5.767, "mean_bond_length_angstrom": 2.007, "formation_energy_ev_per_atom": -3.208, "static_dielectric_constant": 18.905, "refractive_index": 2.134, "tauc_gap_ev": 4.767, "bulk_modulus_gpa": 48.541, "shear_modulus_gpa": 37.294, "electronic_dielectric_constant": 4.375, "hse06_gap_between_levels_at_gamma_ev": 4.773, "failures": [], "structure_from_the_learned_potential": {"cubic_cell_side_angstrom": 11.033, "positions_angstrom": {"O": [[8.564, 0.105, 10.776], [5.132, 6.864, 10.646], [1.106, 10.29, 2.993], [0.964, 1.941, 7.361], [0.365, 1.705, 1.773], [0.766, 8.524, 9.22], [8.238, 2.394, 9.046], [8.556, 10.474, 4.615], [4.234, 10.744, 3.38], [10.683, 5.432, 4.588], [2.931, 7.744, 8.374], [4.236, 5.04, 1.371], [3.555, 2.962, 6.375], [10.243, 0.324, 9.014], [9.21, 9.728, 2.181], [8.143, 7.042, 2.929], [8.811, 7.574, 9.609], [8.034, 4.899, 5.212], [8.752, 3.862, 2.9], [4.293, 9.855, 9.144], [7.606, 9.495, 8.077], [2.513, 5.756, 3.885], [4.286, 5.492, 6.935], [0.268, 10.182, 0.463], [10.984, 0.317, 5.325], [6.71, 0.764, 7.232], [1.799, 7.056, 6.321], [10.163, 9.241, 7.099], [10.441, 6.8, 7.576], [6.941, 1.16, 1.899], [1.129, 4.428, 1.809], [9.881, 3.652, 6.918], [6.105, 3.453, 2.848], [4.652, 8.034, 2.452], [0.502, 2.534, 10.049], [3.498, 3.024, 3.5], [10.945, 2.938, 3.895], [6.335, 3.606, 7.565], [8.566, 2.229, 4.966], [10.189, 7.644, 0.852], [1.741, 10.582, 7.728], [6.818, 9.357, 3.14], [3.003, 8.617, 0.088], [4.197, 11.012, 6.887], [4.239, 1.654, 1.052], [10.489, 8.342, 3.973], [6.069, 1.334, 4.559], [5.307, 8.197, 7.403], [9.22, 2.497, 0.792], [5.323, 5.653, 4.113], [3.904, 2.01, 8.656], [6.257, 0.228, 9.445], [7.259, 5.359, 9.972], [7.012, 8.299, 0.614], [5.335, 10.241, 0.679], [9.89, 5.131, 0.949], [8.238, 7.956, 5.681], [1.48, 4.781, 8.005], [1.202, 7.503, 2.358], [9.046, 0.716, 7.01], [7.81, 6.254, 7.52], [6.071, 9.891, 5.618], [2.502, 1.02, 5.067], [7.062, 5.229, 1.337], [9.925, 4.551, 9.222], [6.283, 3.115, 0.002], [3.943, 8.153, 5.053], [2.451, 0.18, 10.303], [4.372, 4.48, 9.55], [1.297, 6.133, 10.105]], "Ta": [[2.369, 9.526, 9.489], [8.581, 8.636, 4.044], [5.685, 10.095, 7.72], [10.562, 3.465, 2.005], [10.851, 10.916, 7.161], [3.84, 7.266, 6.738], [0.241, 3.48, 8.442], [4.549, 3.735, 7.791], [1.094, 6.807, 8.326], [5.525, 5.031, 10.915], [7.55, 0.74, 5.48], [8.131, 0.616, 8.793], [8.741, 7.857, 7.748], [0.018, 9.117, 1.977], [9.556, 3.842, 5.081], [5.119, 9.316, 4.052], [7.409, 2.936, 1.47], [2.819, 1.255, 6.891], [4.803, 8.412, 0.672], [3.918, 4.811, 3.208]], "Zr": [[4.873, 1.645, 2.953], [7.196, 5.359, 3.463], [8.387, 6.723, 0.355], [7.443, 10.219, 1.162], [8.116, 4.476, 8.346], [0.91, 6.86, 4.454], [0.612, 6.159, 0.875], [0.963, 1.029, 3.831], [10.584, 0.959, 10.956], [4.404, 0.804, 10.354]]}}, "structure_relaxed_by_dft": {"cubic_cell_side_angstrom": 10.978, "positions_angstrom": {"O": [[8.557, 0.117, 10.733], [5.085, 6.843, 10.535], [1.143, 10.252, 2.948], [0.967, 1.909, 7.328], [0.392, 1.683, 1.751], [0.707, 8.464, 9.169], [8.211, 2.4, 9.011], [8.521, 10.44, 4.563], [4.214, 10.681, 3.371], [10.616, 5.405, 4.529], [2.897, 7.737, 8.353], [4.207, 5.04, 1.349], [3.512, 2.951, 6.335], [10.211, 0.316, 8.954], [9.186, 9.69, 2.13], [8.112, 7.014, 2.859], [8.776, 7.526, 9.553], [7.976, 4.877, 5.208], [8.708, 3.848, 2.901], [4.273, 9.778, 9.215], [7.603, 9.468, 8.043], [2.492, 5.733, 3.869], [4.28, 5.481, 6.904], [0.339, 10.086, 0.392], [10.973, 0.325, 5.268], [6.647, 0.77, 7.255], [1.789, 7.028, 6.306], [10.124, 9.167, 7.015], [10.358, 6.718, 7.487], [6.88, 1.177, 1.924], [1.176, 4.373, 1.794], [9.832, 3.615, 6.882], [6.038, 3.471, 2.849], [4.647, 7.977, 2.415], [0.506, 2.537, 10.008], [3.427, 3.007, 3.493], [10.905, 2.906, 3.873], [6.312, 3.575, 7.499], [8.506, 2.198, 4.947], [10.186, 7.583, 0.836], [1.733, 10.498, 7.701], [6.796, 9.317, 3.1], [2.918, 8.554, 0.131], [4.164, 10.879, 6.899], [4.163, 1.676, 1.09], [10.456, 8.32, 3.927], [5.99, 1.392, 4.621], [5.318, 8.155, 7.394], [9.176, 2.488, 0.801], [5.279, 5.664, 4.123], [3.888, 1.975, 8.593], [6.245, 0.2, 9.468], [7.231, 5.324, 9.918], [6.965, 8.286, 0.567], [5.278, 10.226, 0.727], [9.875, 5.098, 0.967], [8.188, 7.902, 5.623], [1.493, 4.75, 7.92], [1.235, 7.475, 2.347], [8.993, 0.69, 6.965], [7.692, 6.246, 7.481], [6.075, 9.875, 5.583], [2.558, 0.969, 5.052], [7.028, 5.181, 1.325], [9.883, 4.557, 9.178], [6.207, 3.081, 0.001], [3.896, 8.148, 5.048], [2.409, 0.232, 10.246], [4.303, 4.436, 9.502], [1.311, 6.071, 10.03]], "Ta": [[2.295, 9.476, 9.495], [8.546, 8.608, 3.99], [5.647, 10.043, 7.765], [10.525, 3.449, 1.993], [10.806, 10.852, 7.093], [3.826, 7.255, 6.732], [0.238, 3.474, 8.392], [4.523, 3.72, 7.735], [1.07, 6.77, 8.261], [5.487, 5.015, 10.833], [7.478, 0.705, 5.487], [8.111, 0.612, 8.771], [8.69, 7.814, 7.683], [0.052, 9.066, 1.949], [9.495, 3.805, 5.036], [5.099, 9.253, 4.032], [7.37, 2.948, 1.456], [2.812, 1.227, 6.886], [4.765, 8.388, 0.634], [3.898, 4.789, 3.186]], "Zr": [[4.836, 1.647, 2.989], [7.141, 5.354, 3.468], [8.369, 6.692, 0.355], [7.386, 10.195, 1.15], [8.074, 4.463, 8.27], [0.9, 6.839, 4.443], [0.682, 6.112, 0.87], [1.037, 1.046, 3.787], [10.582, 0.941, 10.896], [4.365, 0.833, 10.351]]}}, "run_times": ["melt and quench on the learned potential PET-MAD-S 1.6 (with VASP's single points, to correct its pressure), 6 runs (97 to 100 atoms): 3,324 to 7,457 s each on 4 vCPUs (AMD EPYC, Intel Xeon).", "r²SCAN+rVV10 relaxation in VASP, 6 runs (97 to 100 atoms): 479 to 2,809 s each on 16 vCPUs (AMD EPYC, Intel Xeon).", "r²SCAN response to a field in VASP, 4 runs (100 atoms): 1,659 to 3,192 s each on 16 vCPUs (AMD EPYC).", "r²SCAN+rVV10 force constants in VASP, 4 runs (100 atoms): 676 to 943 s each on 16 vCPUs (AMD EPYC).", "r²SCAN+rVV10 elastic constants in VASP, 6 runs (97 to 100 atoms): 937 to 1,542 s each on 16 vCPUs (AMD EPYC, Intel Xeon).", "HSE06 levels in VASP, 4 runs (100 atoms): 219 to 404 s each on 16 vCPUs (AMD EPYC).", "r²SCAN optical spectrum in VASP, 4 runs (100 atoms): 920 to 1,114 s each on 16 vCPUs (AMD EPYC)."]}